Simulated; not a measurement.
{"formula": "Sc3Rh2IrSn3", "space_group": "P-62m", "property": "plasma frequency and Fermi velocity", "method": {"name": "r²SCAN", "program": "The DFT code and BoltzTraP2 26.3.1", "known_error": "In our tests on 28 metals, its plasma frequencies missed the measured ones by 13% in the median and were mostly too high, most of all in the magnets Fe and FeSn, at 1.7 and 2.6 times the measured."}, "notes": ["BoltzTraP2 interpolated the bands from 684 irreducible k-points. The sums over the Fermi surface are at 300 K, without spin–orbit coupling. The plasma frequency is Drude's, unscreened. All electrons are taken to have one mean free path λ, which isn't calculated. Correlations that make electrons heavier are left out."], "structure": {"cell": {"a": 7.456, "c": 3.533}, "sites": [["Sc", "3f", 0.393, 0, 0], ["Rh", "2d", "1/3", "2/3", 0.5], ["Ir", "1a", 0, 0, 0], ["Sn", "3g", 0.7244, 0, 0.5]], "relaxed_in": "r²SCAN", "starting_structure": "a calculated one from the Open Quantum Materials Database"}, "values": {"plasma_frequency_eV": 3.3, "rms_fermi_velocity_1e5_m_per_s": 3.68, "resistivity_times_mean_free_path_1e-16_ohm_m2": 18.1, "lowest_plasma_frequency_eV": 3.1, "highest_plasma_frequency_eV": 3.67, "resistivity_times_mean_free_path_along_best_axis_1e-16_ohm_m2": 15.7, "resistivity_times_mean_free_path_along_worst_axis_1e-16_ohm_m2": 19.7}, "ground_state": {"method": "r²SCAN", "program": "dft", "energy_above_hull_meV_per_atom": 32, "magnetic_order": "none"}, "notes_on_the_results": {"notes": ["The plasma frequency is 3.10 eV in the ab plane and 3.67 along c, with a root mean square of 3.30. On their own k-mesh, these sums have 0.58 states per eV and atom at the Fermi level.", "The resistivity times λ is 19.7 × 10⁻¹⁶ Ω m² in the ab plane and 15.7 along c, with a harmonic mean of 18.1."]}, "run_times": {"this_property": ["r²SCAN single point with band energies, 2 runs (9 atoms, 297 k-points): 22 s (bands at 56 k-points) and 37 s (bands at 120 k-points) on 4 vCPUs (AMD EPYC).", "r²SCAN single point with band energies, 5 runs (9 atoms, 297 k-points): from 13 s (bands at 280 k-points) to 26 s (bands at 320 k-points) on 16 vCPUs (AMD EPYC), summing to 1.8 min.", "BoltzTraP2, band interpolation and Boltzmann transport, 4 runs (9 atoms, 6 bands): from 4 s (56 irreducible k-points) to 9 s (684 irreducible k-points) on 4 vCPUs (AMD EPYC), summing to 22 s.", "Together these used 34 vCPU-minutes."]}}